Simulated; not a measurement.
{"formula": "AmOBr", "space_group": "P4/nmm", "property": "relaxed structure and formation energy", "method": {"name": "r²SCAN", "program": "dft", "known_error": "On layered and molecular crystals in our tests, it missed measured formation enthalpies by 0.09 eV per atom on average, and without dispersion forces made volumes 4% too large."}, "notes": ["DFT took every step of the relaxation. No distortion of lower symmetry was looked for, except any that an order of spins or orbitals brings, so the crystal may be unstable against one.", "The values with spin–orbit coupling rest on a further run, with no atom moved and the spins started along c. All the others leave it out. With Pa to Cm we haven't tested the coupling's effect on the formation energy against measurement, and it can differ much between functionals and between programs.", "The hull is built from a list of measured and predicted phases of these elements, in the same method. Most of those were relaxed by a learned potential and then loosely by DFT, which in a few left the potential's cell as it was.", "In our tests the cohesive energies of Th to Cm missed by up to 1 eV per atom.", "The density takes Am's mass number as 243.", "Our list of phases has no other structure of this formula, so none was compared.", "Nearly all the compounds of Am from which the hull is built are copies of like elements' compounds, so a missing competing phase is likelier than usual.", "A partly filled 5f shell has several states in r²SCAN, and a calculation can end in one that is up to 0.1 eV per atom above the lowest, with another gap and another ranking of the magnetic orders. In our tests against measurement, r²SCAN bound trivalent americium too weakly, by about 0.8 eV for each Am atom, and tetravalent by 0.4. So it can make americium divalent where it really isn't.", "The moments on americium are the spins alone, without the orbital moment. In trivalent americium, the usual kind, the orbital moment cancels the spin, so americium may really have no moment.", "Americium has no stable isotope, so this crystal is radioactive.", "r²SCAN can give a metal moments that are too large, or that the real one lacks, and can choose the wrong order."], "caution": "Some of these results are doubtful; see the notes after them.", "values": {"formation_energy_eV_per_atom": -2.761, "energy_above_hull_meV_per_atom": 0, "cohesive_energy_eV_per_atom": 4.91, "band_gap_eV": 0.0, "states_at_fermi_level_per_eV_per_atom": 0.31, "unenhanced_sommerfeld_coefficient_mJ_per_K2_per_mol_of_atoms": 0.72, "density_g_per_cm3": 8.56, "volume_Å3_per_atom": 21.92, "magnetic_order": "ferromagnetic", "kind_of_order_is_decided_in_this_method": false, "net_moment_μB_per_formula_unit": 6.0, "formation_energy_with_spin_orbit_eV_per_atom": -2.82, "band_gap_with_spin_orbit_eV": 0.0, "states_at_fermi_level_with_spin_orbit_per_eV_per_atom": 1.14, "dimensions_of_bonding": 2, "is_polar": false, "nearest_neighbours_Å": {"Am–O": 2.32, "Am–Br": 3.22}, "neighbours": {"Am": "4 O at 2.32 Å and 4 Br at 3.22 Å [AmO₄Br₄ square antiprism]", "O": "4 Am at 2.32 Å", "Br": "4 Am at 3.22 Å"}, "shortest_distances_of_other_pairs_Å": {"Am–Am": 3.71}, "lowest_mixture_of_other_formulas": [{"formula": "Am2Br5", "space_group": "P2_1/m", "share_of_atoms": 0.417, "formation_energy_eV_per_atom": -2.008, "structure_is_by_analogy": true}, {"formula": "Am9O16", "space_group": "P-1", "share_of_atoms": 0.298, "formation_energy_eV_per_atom": -3.191, "structure_is_by_analogy": true}, {"formula": "Am3O4Br", "space_group": "Cmcm", "share_of_atoms": 0.286, "formation_energy_eV_per_atom": -3.048, "structure_is_by_analogy": true}], "energy_above_that_mixture_meV_per_atom": -104}, "measured": ["Measured at an unlisted temperature: a = 3.982 Å and c = 7.644 Å (Weigel et al., Journal of the Less-Common Metals 63, 81, 1979; COD 1530991). The relaxed volume is 8.6% larger. In the measured cell, the relaxed fractional coordinates put the farthest atom 0.36 Å from its measured place. One Am atom's 4 nearest O in the measured crystal lie at a mean of 2.42 Å, and in the relaxed one the same atoms lie at a mean of 2.32 Å. Either the calculation or the measurement may be at fault, since published coordinates are often much less sure than the cell.", "Measured: formation enthalpy -887 kJ/mol, or -3.0644 eV/atom (298 K).", "Measured: formation enthalpy -887 kJ/mol (298 K).", "Measured: volume 20.20 Å³/atom (diffraction)."], "structure": {"origin_choice": 2, "cell": {"a": 3.937, "c": 8.488}, "sites": [["Am", "2c", 0.25, 0.25, 0.1445], ["O", "2a", 0.75, 0.25, 0], ["Br", "2c", 0.25, 0.25, 0.6651]], "relaxed_in": "r²SCAN", "before_relaxation": {"source": "a measured one from the Crystallography Open Database", "space_group": "P4/nmm", "origin_choice": 2, "cell": {"a": 3.982, "c": 7.644}, "sites": [["Am", "2c", 0.25, 0.25, 0.1789], ["O", "2a", 0.75, 0.25, 0], ["Br", "2c", 0.25, 0.25, 0.6183]]}}, "notes_on_the_results": {"notes": ["The states at the Fermi level are averaged over about 0.1 eV. Its bands overlap so little that this average may be what gives it most of them, so they and the Sommerfeld coefficient are only rough.", "Its volume ends 9% larger and its cell's c ends 11% longer than in the measured structure from which it began, which is beyond the usual error.", "Through its 4 O and 4 Br, Am shares faces with 4 Am, edges with 4 Am, and corners with 4 Am.", "The strongest bonds, judged by their lengths, form layers, and the shortest contact between those is Br–Br at 3.95 Å.", "The formation energy is relative to distorted double hcp Am (antiferromagnetic in r²SCAN, unlike the real metal), O₂ molecules and solid Br₂.", "The relaxed crystal is itself among the listed phases.", "The magnetic order is undecided, since the lowest states are too close to rank with confidence.", "Any gap is under 0.05 eV, as the valence and conduction bands touch or nearly do. r²SCAN puts the filled 5f levels of americium too high and the empty ones too low, which can close a gap, and then makes its magnetic order unreliable. Such salts are usually insulators, so the real crystal may well have a gap.", "Spin–orbit coupling's change in the states at the Fermi level is so large that it may come from a sharp peak in the density of states, and is then unreliable."]}, "run_times": {"relaxation_and_ground_state": ["r²SCAN single point, 8 runs (spin-polarised): from 10 s (6 atoms, 64 k-points) to 27 s (12 atoms, 108 k-points, light settings) on 4 vCPUs (AMD EPYC), summing to 2.7 min.", "r²SCAN single point, 2 runs (spin-polarised, light settings): 17 s (12 atoms, 108 k-points) and 68 s (24 atoms, 64 k-points) on 16 vCPUs (AMD EPYC).", "r²SCAN relaxation, 4 runs (spin-polarised): from 27 s (6 atoms, 648 k-points, 2 steps) to 71 s (6 atoms, 294 k-points, 12 steps) on 16 vCPUs, summing to 2.8 min.", "r²SCAN single point with band energies (6 atoms, 648 k-points, bands at 166 k-points, spin-polarised): 22 s on 16 vCPUs (AMD EPYC).", "r²SCAN single point with band energies (6 atoms, 648 k-points, bands at 12 k-points, spin-polarised): 67 s on 4 vCPUs (AMD EPYC).", "r²SCAN single point with density of states (6 atoms, 128 k-points, 1,024-point k-mesh for the density of states, spin-polarised): 32 s on 4 vCPUs (AMD EPYC).", "r²SCAN+SOC single point with density of states (6 atoms, 128 k-points, 1,024-point k-mesh for the density of states): 45 s on 16 vCPUs (AMD EPYC).", "Together these used 1.7 vCPU-hours."]}}